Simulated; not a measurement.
{"formula": "La8GeAs3Se4", "space_group": "R-3m", "property": "optical response and colour of a metal", "method": {"name": "r²SCAN+rVV10", "program": "dft", "known_error": "In our tests on 21 metals, its reflectance near 633 nm missed the measured one by 4 percentage points in the median, but by 19 to 28 in copper, TiN and AuAl₂, and in an earlier test by 38 in VN."}, "notes": ["The spectrum is that of independent particles, without local fields or spin–orbit coupling. The free electrons' damping isn't calculated, but taken as 0.1 eV. The transitions between bands are smeared by 0.1 eV, and their lifetimes, which would smooth peaks and dips, are left out.", "A reflectance is a flat surface's at normal incidence, and the colour is that of its mirror reflection in daylight. They and ε are means over polarisations. The film is free-standing and has that mean ε, and the sunlight is AM1.5G. The sphere is far smaller than the wavelength, and a value for a range is a mean over photon energy.", "r²SCAN+rVV10 misplaces the f levels of La, so the transitions from or to them are unreliable.", "The lowest plasmon is taken as the first energy at which ε₁ rises through zero with an ε₂ under 2, or under 5 if that zero is sharp. The strongest peak of energy loss can lie far higher."], "structure": {"cell": {"a": 8.691, "c": 21.285}, "sites": [["La", "6c", 0, 0, 0.253], ["La", "18h", 0.1658, 0.8342, 0.0803], ["Ge", "3a", 0, 0, 0], ["As", "9e", 0.5, 0, 0], ["Se", "3b", 0, 0, 0.5], ["Se", "9d", 0.5, 0, 0.5]], "relaxed_in": "r²SCAN+rVV10", "starting_structure": "a calculated one from the Alexandria database"}, "values": {"unscreened_plasma_energy_of_free_electrons_eV": 3.78, "polarisation_of_plasmon_and_onset": "none, as they are those of the mean ε", "lowest_plasmon_eV": 1.16, "interband_onset_eV": null, "width_of_clear_window_above_plasmon_eV": 0.05, "reflectance_percent": {"450 nm": 29, "550 nm": 26, "633 nm": 22, "650 nm": 22}, "permittivity_at_633_nm": {"ε1": 5.5, "ε2": 3.9}, "interband_ε2": {"0.5 eV": 1.4, "0.75 eV": 0.6, "1 eV": 0.42, "1.25 eV": 1.4, "1.5 eV": 3.9, "2 eV": 3.6, "3 eV": 6.8, "5 eV": 7.8}, "colour_CIELAB": {"L*": 58, "a*": -4, "b*": -6, "C*": 7}, "sunlight_absorbed_by_an_opaque_piece_percent": 65, "daylight_through_a_10_nm_film_percent": 60, "width_of_hyperbolic_range_eV": 0.0, "absorption_of_a_small_sphere_in_water_um2_per_um3": {"400 to 700 nm": 11, "700 to 1350 nm": 16}, "mean_interband_ε2_from_800_to_2500_nm": 1.3}, "ground_state": {"method": "r²SCAN+rVV10", "program": "dft", "energy_above_hull_meV_per_atom": 1, "magnetic_order": "none"}, "notes_on_the_results": {"notes": ["With the transitions between bands, the lowest plasmon lies at 1.16 eV, where the mean ε₁ rises through zero and ε₂, with the free electrons' part, is 1.6. By axis, the lowest plasmons are: 1.15 eV across c and 1.17 eV along c.", "Up to 8 eV, the mean ε₂ of the transitions between bands has local peaks of 6.9 at 2.9 eV, 9.0 at 5.6 eV and 8.6 at 6.7 eV. It is already over 1 at 0.3 eV, the lowest energy that is looked at, so no onset is given. But it falls under 1 higher up. Counting only energies below 5 eV, it stays there longest from 0.57 eV, and that stretch ends at 1.21 eV. It stays under 1 from the plasmon up to 1.21 eV, which is a clear window of 0.05 eV, less than the transitions are smeared by.", "Between 0.5 and 5 eV, a small sphere of it in water absorbs with its most prominent peak at 1.04 eV, where its cross-section for each volume is 66 μm² per μm³ and ε is −3.4 + 1.6i for the polarisation that absorbs most. The sphere's plasmon needs ε₁ near −3.5 and a small ε₂.", "From 6.64 eV to 6.85 eV, ε₁ is negative for one polarisation and positive for another. But to count as hyperbolic it has to be larger in size than ε₂ in both, and no such range is 0.05 eV wide. Within that stretch it comes nearest at 6.75 eV, where ε is −1.2 + 8.7i across c and 1.2 + 8.4i along c."]}, "run_times": {"this_property": ["r²SCAN+rVV10 single point with independent-particle optics (16 atoms, 5×5×5 k-mesh, 329 bands, k·p interpolation between the k-points): 84 s on 16 vCPUs (AMD EPYC)."]}}